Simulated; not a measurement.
{"material": "amorphous Al₈₉Si₁₁ oxynitride with 45% N", "family": "amorphous high-κ oxides", "design": {"base": "Al", "second": "Si", "second_percent": 11, "third": null, "third_percent": 0, "fourth": null, "fourth_percent": 0, "nitrogen": 45}, "nominal_atomic_percent": {"Al": 39.22, "N": 25.17, "O": 30.76, "Si": 4.85}, "method": "One cell of this glass, which learned potentials quenched from the melt and DFT then relaxed. One cell's values scatter about the glass's. Springs kept the hot anions from pairing. So fast a quench leaves more disorder than a real glass has, and the composition may really crystallise or unmix. VASP then calculated the cells in r²SCAN+rVV10 at one k-point, without spin. A cell counts as relaxed if no force is over 0.15 eV/Å. A learned potential proposes how the ions follow a strain or a field, and directions in which it slides are pinned. That can leave one cell's modulus a fifth too high. The moduli are Voigt's averages, an upper bound. Neighbours are counted within 1.32 times the cation's usual distance to its three nearest anions, and their means are over the cations. The mean bond length averages each kind of bond's median. The formation energy is from the elements' crystals and molecules, whose runs had their own cutoff and k-meshes, with no correction. The electrons' responses are plain r²SCAN's. The spectrum is of independent electrons on a finer mesh, with the empty bands raised by HSE06's shift. Tauc's line is fitted where α is 30,000 to 200,000 per cm, and no gap is given where it ends well below the cells' lowest transitions. The index is at 633 nm, from ε∞ in a finite field, with that spectrum's dispersion.", "check_against_measurements": {"summary": "Against measurements on dense films and bulk glasses of oxides and oxynitrides, this method's mean error, and its root-mean-square error in a change, were: density 1% low and 5% (45 cases); Young's modulus 18% low and 21% (29 cases); index 1% high and 3% (34 cases); dielectric constant κ 3% low and 37% (76 cases); Tauc gap 13% low and 23% (31 cases, and 1 with no value). Over amorphous materials of all sorts, they were 1% high and 2% for 50 bond lengths, and 1% high and 13% for 53 coordination numbers. No formation energy or thermal conductivity was compared.", "properties": {"density": {"bar": "met", "least_change_taken_as_resolved": "12%"}, "Young's modulus": {"bar": "missed, with an error in a change of 21% (23% among films), against a bar of 11% and 64% for predicting no change", "least_change_taken_as_resolved": "26%"}, "refractive index": {"bar": "missed, with an error in a change of 4.1% among films, against a bar of 3.5% and 19% for predicting no change", "least_change_taken_as_resolved": "7%"}, "dielectric constant κ": {"bar": "missed, with an error in a change of 37% (45% among films), against a bar of 15% and 90% for predicting no change", "least_change_taken_as_resolved": "57%"}, "Tauc gap": {"bar": "missed, with an error in a change of 23%, against a bar of 9% and 39% for predicting no change", "least_change_taken_as_resolved": "26%"}, "mean bond length": {"bar": "missed, with an error in a change of 2.7% among films, against a bar of 2% and 22% for predicting no change", "least_change_taken_as_resolved": "4%"}, "mean coordination number": {"bar": "missed, with an error in a change of 13% (15% among films), against a bar of 10% and 69% for predicting no change", "least_change_taken_as_resolved": "17%"}}}, "atoms_in_the_cell": {"Al": 39, "N": 25, "O": 31, "Si": 5}, "density_g_per_cm3": 3.175, "youngs_modulus_gpa": 215.049, "mean_coordination": 4.205, "mean_bond_length_angstrom": 1.831, "formation_energy_ev_per_atom": -2.32, "static_dielectric_constant": 9.232, "refractive_index": 1.876, "tauc_gap_ev": 4.614, "bulk_modulus_gpa": 147.121, "shear_modulus_gpa": 85.582, "electronic_dielectric_constant": 3.435, "hse06_gap_between_levels_at_gamma_ev": 4.319, "failures": [], "structure_from_the_learned_potential": {"cubic_cell_side_angstrom": 10.227, "positions_angstrom": {"Al": [[4.548, 4.113, 7.839], [4.367, 6.26, 0.904], [6.855, 5.669, 8.978], [3.277, 0.198, 4.832], [4.707, 3.636, 4.99], [0.664, 7.879, 7.175], [9.436, 8.43, 1.808], [10.203, 5.307, 6.862], [6.581, 2.504, 9.586], [7.845, 4.962, 1.489], [3.796, 3.32, 0.773], [1.378, 2.35, 3.755], [2.798, 5.194, 3.068], [3.564, 0.819, 1.872], [2.711, 9.582, 7.732], [9.226, 2.057, 4.875], [8.991, 9.214, 4.796], [7.775, 0.842, 7.612], [2.882, 5.998, 6.18], [6.381, 7.176, 3.198], [9.771, 9.549, 9.375], [8.285, 7.9, 7.572], [2.152, 5.091, 9.071], [1.454, 7.865, 4.253], [3.597, 8.5, 2.563], [4.681, 1.236, 7.202], [6.585, 9.854, 2.383], [1.933, 8.144, 0.015], [1.984, 3.186, 6.738], [4.359, 7.063, 8.671], [7.47, 3.638, 7.018], [4.391, 9.865, 9.814], [9.213, 1.321, 1.675], [9.829, 6.261, 9.748], [0.517, 1.02, 6.753], [9.82, 3.109, 9.079], [10.025, 4.708, 3.804], [0.478, 4.029, 1.338], [5.937, 6.267, 6.184]], "N": [[3.499, 0.83, 8.66], [3.376, 3.636, 9.218], [4.846, 0.046, 5.78], [3.94, 4.757, 1.756], [7.446, 1.181, 2.064], [0.582, 4.697, 9.887], [1.344, 4.023, 2.984], [1.784, 4.931, 7.214], [6.291, 3.991, 8.47], [3.093, 9.354, 0.94], [2.012, 7.593, 5.993], [9.823, 6.69, 8.008], [6.406, 4.543, 5.641], [6.02, 7.606, 4.959], [5.792, 6.844, 9.945], [2.981, 6.627, 9.836], [4.436, 5.924, 7.241], [7.504, 8.14, 1.902], [8.208, 8.497, 9.357], [4.969, 1.905, 1.002], [0.767, 2.586, 5.502], [3.964, 2.868, 6.51], [1.24, 8.944, 8.674], [1.126, 2.219, 8.236], [5.836, 3.049, 3.582]], "O": [[2.119, 0.248, 6.285], [6.922, 3.543, 1.033], [8.555, 3.62, 4.136], [2.284, 6.905, 2.989], [8.181, 5.648, 10.153], [10.017, 8.431, 3.52], [7.189, 9.401, 6.831], [9.813, 2.639, 0.697], [7.122, 6.565, 7.464], [2.408, 2.029, 0.723], [6.105, 1.247, 8.275], [3.527, 5.002, 4.719], [9.398, 8.268, 6.188], [7.308, 9.683, 4.243], [9.437, 5.094, 2.148], [10.083, 5.72, 5.148], [4.85, 7.276, 2.305], [4.206, 8.747, 8.356], [9.751, 10.005, 0.93], [0.287, 7.511, 0.691], [2.562, 9.192, 3.828], [7.017, 5.475, 3.038], [7.869, 2.069, 6.235], [10.051, 1.65, 3.192], [2.922, 1.487, 3.521], [9.673, 0.433, 5.389], [5.936, 9.512, 0.377], [8.23, 2.139, 9.021], [4.83, 9.934, 2.838], [9.117, 4.065, 7.544], [9.47, 0.29, 7.907]], "Si": [[6.187, 9.258, 5.486], [6.996, 4.154, 4.115], [6.915, 8.201, 0.183], [2.5, 2.076, 9.241], [6.244, 2.356, 2.062]]}}, "structure_relaxed_by_dft": {"cubic_cell_side_angstrom": 10.216, "positions_angstrom": {"Al": [[4.541, 4.107, 7.832], [4.356, 6.259, 0.909], [6.852, 5.661, 8.969], [3.281, 0.205, 4.826], [4.698, 3.624, 4.984], [0.661, 7.881, 7.162], [9.431, 8.412, 1.801], [10.186, 5.305, 6.862], [6.581, 2.494, 9.584], [7.832, 4.975, 1.492], [3.8, 3.319, 0.773], [1.376, 2.349, 3.751], [2.795, 5.194, 3.067], [3.551, 0.825, 1.869], [2.71, 9.579, 7.728], [9.211, 2.044, 4.863], [8.975, 9.195, 4.784], [7.767, 0.828, 7.607], [2.876, 5.995, 6.178], [6.375, 7.17, 3.204], [9.756, 9.542, 9.36], [8.281, 7.891, 7.558], [2.151, 5.084, 9.058], [1.453, 7.87, 4.245], [3.59, 8.498, 2.563], [4.677, 1.233, 7.197], [6.567, 9.837, 2.357], [1.937, 8.139, 0.014], [1.98, 3.182, 6.727], [4.356, 7.061, 8.663], [7.465, 3.621, 7.02], [4.391, 9.87, 9.809], [9.21, 1.313, 1.672], [9.828, 6.244, 9.742], [0.515, 1.013, 6.736], [9.815, 3.102, 9.07], [10.007, 4.707, 3.797], [0.474, 4.022, 1.334], [5.932, 6.258, 6.184]], "N": [[3.499, 0.835, 8.653], [3.374, 3.636, 9.212], [4.842, 0.052, 5.776], [3.941, 4.752, 1.76], [7.443, 1.173, 2.05], [0.584, 4.685, 9.872], [1.341, 4.025, 2.983], [1.778, 4.926, 7.205], [6.279, 3.984, 8.468], [3.088, 9.349, 0.937], [2.012, 7.587, 5.985], [9.814, 6.694, 8.007], [6.403, 4.533, 5.644], [6.001, 7.596, 4.961], [5.781, 6.836, 9.936], [2.978, 6.617, 9.823], [4.43, 5.917, 7.238], [7.503, 8.118, 1.893], [8.181, 8.512, 9.334], [4.974, 1.897, 0.992], [0.759, 2.584, 5.495], [3.954, 2.863, 6.508], [1.239, 8.939, 8.666], [1.123, 2.211, 8.223], [5.828, 3.036, 3.583]], "O": [[2.125, 0.252, 6.28], [6.927, 3.541, 1.039], [8.543, 3.606, 4.122], [2.289, 6.908, 2.984], [8.173, 5.657, 10.145], [10.008, 8.422, 3.508], [7.182, 9.39, 6.818], [9.805, 2.63, 0.694], [7.116, 6.56, 7.461], [2.414, 2.027, 0.725], [6.101, 1.24, 8.269], [3.519, 4.995, 4.718], [9.383, 8.246, 6.169], [7.296, 9.656, 4.223], [9.427, 5.095, 2.144], [10.035, 5.704, 5.154], [4.85, 7.281, 2.303], [4.201, 8.744, 8.356], [9.743, 9.987, 0.928], [0.292, 7.496, 0.684], [2.552, 9.198, 3.822], [7.007, 5.47, 3.044], [7.869, 2.059, 6.228], [10.047, 1.644, 3.186], [2.927, 1.5, 3.519], [9.661, 0.423, 5.374], [5.926, 9.496, 0.393], [8.226, 2.133, 9.002], [4.821, 9.932, 2.836], [9.102, 4.07, 7.553], [9.464, 0.283, 7.887]], "Si": [[6.176, 9.248, 5.475], [6.984, 4.144, 4.116], [6.908, 8.186, 0.176], [2.496, 2.078, 9.226], [6.245, 2.348, 2.063]]}}, "run_times": ["melt and quench on the learned potential PET-MAD-S 1.6 (with VASP's single points, to correct its pressure), 6 runs (100 to 102 atoms): 7,725 to 9,375 s each on 4 vCPUs (AMD EPYC).", "r²SCAN+rVV10 relaxation in VASP, 6 runs (100 to 102 atoms): 278 to 543 s each on 16 vCPUs (AMD EPYC).", "r²SCAN response to a field in VASP, 4 runs (100 to 102 atoms): 643 to 919 s each on 16 vCPUs (AMD EPYC).", "r²SCAN+rVV10 force constants in VASP, 4 runs (100 to 102 atoms): 353 to 918 s each on 16 vCPUs (AMD EPYC).", "r²SCAN+rVV10 elastic constants in VASP, 6 runs (100 to 102 atoms): 479 to 974 s each on 16 vCPUs (AMD EPYC, Intel Xeon).", "HSE06 levels in VASP, 4 runs (100 to 102 atoms): 74 to 108 s each on 16 vCPUs (AMD EPYC, Intel Xeon).", "r²SCAN optical spectrum in VASP, 4 runs (100 to 102 atoms): 295 to 446 s each on 16 vCPUs (AMD EPYC, Intel Xeon)."]}